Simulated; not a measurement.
{"formula": "Sc3Rh2Sn", "space_group": "P4/mmm", "property": "electric field gradients and quadrupole couplings", "method": {"name": "r²SCAN", "program": "dft", "known_error": "In our tests on 74 crystals, 83 quadrupole couplings of various elements lay typically 10% from the measured ones, and within 25% four times in five, though small ones can be far off."}, "notes": ["The gradients are for atoms at rest. Vzz is the tensor's principal value of largest size. A coupling is the size of eQVzz/h, for the isotope's tabulated quadrupole moment Q (Stone, IAEA, INDC(NDS)-0833, 2021). A site's number counts its element's sites in the structure's order.", "Spin–orbit coupling is left out, which can move the gradients at and beside Sn. In our tests it moved some heavy elements' by next to nothing, and Bi's in Bi₂Se₃ by over half."], "caution": "Some of these results are doubtful; see the notes after them.", "values": {"sites": {"Sc1": {"Vzz_1e21_V_per_m2": -1.94, "asymmetry": 0.0, "Vzz_axis": "along c", "isotope": "45Sc", "quadrupole_coupling_size_MHz": 10.3, "highest_NQR_line_MHz": 2.21}, "Sc2": {"Vzz_1e21_V_per_m2": -0.61, "asymmetry": 0.0, "Vzz_axis": "along c", "isotope": "45Sc", "quadrupole_coupling_size_MHz": 3.23, "highest_NQR_line_MHz": 0.692}, "Rh": {"Vzz_1e21_V_per_m2": 2.94, "asymmetry": 0.0}, "Sn": {"Vzz_1e21_V_per_m2": -17.1, "asymmetry": 0.0}}}, "structure": {"cell": {"a": 3.167, "c": 11.172}, "sites": [["Sc", "1a", 0, 0, 0], ["Sc", "2g", 0, 0, 0.2955], ["Rh", "2h", 0.5, 0.5, 0.1503], ["Sn", "1d", 0.5, 0.5, 0.5]], "relaxed_in": "r²SCAN", "starting_structure": "a calculated one from the Alexandria database"}, "ground_state": {"method": "r²SCAN", "program": "dft", "energy_above_hull_meV_per_atom": 63, "magnetic_order": "none"}, "notes_on_the_results": {"notes": ["At Rh and Sn, a coarser mesh of k-points may change the gradient by up to a quarter, or by 0.04 × 10²¹ V/m² where it is small."]}, "run_times": {"this_property": ["r²SCAN single point with electric field gradients (6 atoms, 3,380 k-points): 11 s on 16 vCPUs (AMD EPYC).", "r²SCAN single point with electric field gradients (6 atoms, 1,568 k-points): 14 s on 4 vCPUs (AMD EPYC).", "Together these used 3.9 vCPU-minutes."]}}